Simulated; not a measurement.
{"formula": "BaPuO4", "space_group": "Pbcm", "property": "relaxed structure and formation energy", "method": {"name": "r²SCAN", "program": "dft", "known_error": "On compounds of Pa to Cm in our tests, with or without rVV10, it missed over 50 measured formation enthalpies by 0.07 to 0.08 eV per atom and 147 volumes by 2.2% on average."}, "notes": ["A learned potential took the relaxation's first steps, and DFT finished it. No distortion of lower symmetry was looked for, except any that an order of spins or orbitals brings, so the crystal may be unstable against one.", "The values with spin–orbit coupling rest on a further run, with no atom moved and the spins started along c. All the others leave it out. With Pa to Cm we haven't tested the coupling's effect on the formation energy against measurement, and it can differ much between functionals and between programs.", "The hull is built from a list of measured and predicted phases of these elements, in the same method. Most of those were relaxed by a learned potential and then loosely by DFT, which in a few left the potential's cell as it was.", "In our tests the cohesive energies of Th to Cm missed by up to 1 eV per atom.", "The density takes Pu's mass number as 244.", "A label such as O1 counts that element's sites, in the structure's order.", "The formation energy is relative to bcc Ba, distorted δ-Pu (not its usual form, antiferromagnetic in r²SCAN, unlike the real metal) and O₂ molecules.", "A partly filled 5f shell has several states in r²SCAN, and a calculation can end in one that is up to 0.1 eV per atom above the lowest, with another gap and another ranking of the magnetic orders.", "The moments on plutonium are the spins alone, without the orbital moment, which opposes the spin and is usually as large or larger. The real moments on plutonium, and their order, may be quite different, or they may vanish.", "Plutonium has no stable isotope, so this crystal is radioactive.", "With spin–orbit coupling a gap in r²SCAN is usually too narrow, so it needn't be nearer the real one than the gap without.", "r²SCAN can choose the wrong magnetic order, or give one to a crystal that really has none."], "caution": "Some of these results are doubtful; see the notes after them.", "structure": {"cell": {"a": 5.66, "b": 8.136, "c": 8.256}, "sites": [["Ba", "4d", 0.4711, 0.1995, 0.25], ["Pu", "4a", 0, 0, 0], ["O", "4c", 0.1532, 0.25, 0], ["O", "4d", 0.1195, 0.5247, 0.25], ["O", "8e", 0.2921, 0.5745, 0.5705]], "relaxed_in": "r²SCAN", "before_relaxation": {"source": "a calculated one from the Alexandria database", "space_group": "Pbcm", "cell": {"a": 5.789, "b": 8.183, "c": 8.247}, "sites": [["Ba", "4d", 0.4759, 0.1973, 0.25], ["Pu", "4a", 0, 0, 0], ["O", "4c", 0.1456, 0.25, 0], ["O", "4d", 0.1192, 0.5252, 0.25], ["O", "8e", 0.2942, 0.5736, 0.5683]]}}, "values": {"formation_energy_eV_per_atom": -3.025, "energy_above_hull_meV_per_atom": 0, "cohesive_energy_eV_per_atom": 5.8, "band_gap_eV": 0.82, "gap_is_direct": false, "least_direct_gap_eV": 0.84, "density_g_per_cm3": 7.78, "volume_Å3_per_atom": 15.84, "magnetic_order": "ferromagnetic", "kind_of_order_is_decided_in_this_method": false, "net_moment_μB_per_formula_unit": 2.0, "formation_energy_with_spin_orbit_eV_per_atom": -3.1, "band_gap_with_spin_orbit_eV": 0.62, "dimensions_of_bonding": 3, "is_polar": false, "nearest_neighbours_Å": {"Pu–O": 1.85, "Ba–O": 2.72}, "neighbours": {"Ba": "10 O at 2.72 to 3.31 Å [1 more O at 3.63 Å]", "Pu": "6 O (2 at 1.85, 2 at 2.18 and 2 at 2.21 Å, the nearest two 180° apart) [PuO₆ octahedron, uneven bonds]", "O1": "2 Pu at 2.21 Å (134° apart) and 2 Ba at 2.77 Å", "O2": "2 Pu at 2.18 Å (142° apart) and 2 Ba at 2.72 and 3.31 Å", "O3": "1 Pu at 1.85 Å and 3 Ba (1 at 2.72, 1 at 2.86 and 1 at 3.14 Å)"}, "shortest_distances_of_other_pairs_Å": {"Ba–Pu": 3.74}, "lowest_mixture_of_other_formulas": [{"formula": "BaPu2O7", "space_group": "I4_1/amd", "share_of_atoms": 0.556, "formation_energy_eV_per_atom": -2.892, "structure_is_by_analogy": true}, {"formula": "Ba2PuO5", "space_group": "C2/c", "share_of_atoms": 0.444, "formation_energy_eV_per_atom": -3.04, "structure_is_from": "Alexandria"}], "energy_above_that_mixture_meV_per_atom": -67}, "notes_on_the_results": {"notes": ["Through its 10 O, Ba shares faces with 4 Ba, edges with 2 Ba and 6 Pu, and corners with 2 Pu. Through its 6 O, Pu shares edges with 6 Ba, and corners with 2 Ba and 4 Pu (Pu–O–Pu 134 to 142°).", "Learned potentials relaxed some other structures of this formula and put them higher, and DFT didn't calculate them. The nearest is in space group R-3m, and is estimated to lie about 165 meV per atom higher.", "The relaxed crystal is itself among the listed phases, one built by analogy with a form of BaNpO₄.", "The magnetic order is undecided, since the lowest states are too close to rank with confidence.", "The band gap is indirect, from Γ to a point near k = (0.5, 0, 0.33). Both edges of the gap belong to the majority spin. The least direct gap within one spin lies at a point near k = (0.5, 0, 0.25). r²SCAN puts the filled 5f levels of plutonium too high and the empty ones too low, so the real gap may be much wider than r²SCAN's, as it was by 1.5 to 2 eV in our tests of three dioxides. Here k is in the reciprocal axes of the conventional cell."]}, "run_times": {"relaxation_and_ground_state": ["The learned potential PET-OMat, first guess at the structure, which DFT may not use (24 atoms): 11 s on 4 vCPUs (AMD EPYC).", "r²SCAN single point, 2 runs (24 atoms): 35 s (48 k-points, light settings) and 80 s (24 k-points, spin-polarised) on 4 vCPUs (Intel Xeon).", "r²SCAN single point, 43 runs (spin-polarised): from 16 s (24 atoms, 48 k-points, light settings) to 5.9 min (48 atoms, 30 k-points, light settings) on 16 vCPUs, summing to 67 min.", "r²SCAN relaxation (24 atoms, 48 k-points, spin-polarised, 7 steps): 2.1 min on 16 vCPUs (AMD EPYC).", "r²SCAN single point with band energies, 3 runs (24 atoms, spin-polarised): from 35 s (45 k-points, bands at 17 k-points) to 96 s (128 k-points, bands at 94 k-points) on 16 vCPUs (AMD EPYC), summing to 3.1 min.", "r²SCAN+SOC single point with band energies, 2 runs (24 atoms, 45 k-points): 4.8 min (bands at 17 k-points) and 26 min (with a search for the band edges over many further k-points) on 16 vCPUs (Intel Xeon).", "Together these used 28 vCPU-hours."]}}